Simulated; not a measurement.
{"formula": "ScAlN2", "space_group": "Pmc2_1", "property": "core-level binding energy in X-ray photoemission", "of": {"line": "Sc 2p3/2"}, "method": {"name": "HSE06 without the valence electrons' spin–orbit coupling, with a core electron taken out of one atom in a supercell of 64 atoms, and the valence electrons relaxed (ΔSCF)", "program": "dft", "known_error": "In our tests without moments, this calculation in HSE06 missed 25 measured lines of B to Ti by 0.45 eV on average, mostly on the low side."}, "notes": ["The hole leaves the supercell charged. The DFT code adds 0.42 eV for its periodic images, with the electrons' permittivity of 5.2 to 5.6 that it gives in r²SCAN.", "Counted from the valence band's top, an energy tells as much of that top as of the atom's charge, and a spectrum that is counted from the Fermi level would lie higher.", "The energies are the calculation's own, with no measured line to set their scale. In the supercell, the DFT code's search for a lower state of the electrons was off. Satellites, vibrations and surfaces are left out.", "The remaining notes are on the crystal's structure and ground state.", "The gap in r²SCAN is typically 20 to 30% too narrow, by our tests."], "structure": {"cell": {"a": 3.323, "b": 5.904, "c": 4.952}, "sites": [["Sc", "2a", 0, 0.1755, 0], ["Al", "2b", 0.5, 0.3403, 0.4814], ["N", "2a", 0, 0.1831, 0.5643], ["N", "2b", 0.5, 0.3594, 0.1015]], "relaxed_in": "r²SCAN", "starting_structure": "an ordered model of a disordered alloy, made by putting other elements into a structure from the Materials Project or the Crystallography Open Database and relaxing it with the learned potential PET-OMat"}, "values": {"binding_energy_from_the_valence_band_top_eV": 397.3, "counted_from": "the valence band's top"}, "ground_state": {"method": "r²SCAN", "program": "dft", "energy_above_hull_meV_per_atom": 197, "magnetic_order": "none"}, "notes_on_the_results": {"notes": ["The same calculation in plain r²SCAN gives 400.23 eV. Part of that difference is the core's own, and alike in all of the element's crystals.", "The remaining notes are on the crystal's structure and ground state.", "Another structure of this formula, one from the Materials Project in space group Pna2_1, lies 20 meV per atom below the crystal."]}, "run_times": {"this_property": ["HSE06 single point (8 atoms, 64 k-points): 11 s on 16 vCPUs (AMD EPYC).", "r²SCAN DFPT permittivity and Born charges with their ground state (8 atoms, 90 k-points, further k-points of its own for the field's response): 16 s on 4 vCPUs (AMD EPYC).", "pydefect, image-charge correction: 3 s on 4 vCPUs (Intel Xeon).", "HSE06 ΔSCF core-level binding energy from a ground state and a spin-polarised core-hole run (64 atoms, 8 k-points): 23 min on 16 vCPUs (AMD EPYC).", "r²SCAN single point (8 atoms, 64 k-points): 6 s on 4 vCPUs (AMD EPYC).", "r²SCAN ΔSCF core-level binding energy from a ground state and a spin-polarised core-hole run (64 atoms, 8 k-points): 59 s on 16 vCPUs (AMD EPYC).", "Together these used 6.4 vCPU-hours."]}}